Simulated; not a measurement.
{"formula": "Cs2GeI2Br4", "space_group": "I4/mmm", "property": "refractive index and optical absorption", "method": {"name": "r²SCAN+rVV10 by independent particles, moved to HSE06's gap, without excitons, local fields, phonons or spin–orbit coupling", "program": "dft", "known_error": "In our tests on 54 crystals with direct gaps over 1.2 eV, it missed the refractive index measured below the gap by 3% on average, while Abbe numbers were about a quarter too high, and absorption near the edge was often only half the measured."}, "notes": ["The onsets share the error of HSE06's gap. In our tests on 31 oxides and halides of Zn, Cd, Ga, In, Ge, Sn or Sb, HSE06's gap was nearly always narrower than the measured one, by 0.55 eV on average.", "The remaining notes are on the crystal's structure and ground state.", "The ground state's two gaps alone don't show whether spin–orbit coupling has inverted the bands.", "With spin–orbit coupling a gap in r²SCAN+rVV10 is usually too narrow, unless the bands are inverted, so it needn't be nearer the real one than the gap without."], "caution": "Some of these results are doubtful; see the notes after them.", "structure": {"cell": {"a": 7.902, "c": 10.407}, "sites": [["Cs", "4d", 0, 0.5, 0.25], ["Ge", "2a", 0, 0, 0], ["I", "4e", 0, 0, 0.2618], ["Br", "8h", 0.2253, 0.2253, 0]], "relaxed_in": "r²SCAN+rVV10", "starting_structure": "a calculated one from the Alexandria database"}, "values": {"refractive_index_at_long_wavelengths": 2.1, "electronic_permittivity": 4.42, "refractive_index_at_589_nm": 2.16, "refractive_index_at_589_nm_by_polarisation": {"across c": 2.12, "along c": 2.24}, "birefringence_at_long_wavelengths": 0.118, "birefringence_at_589_nm": 0.119, "abbe_number": null, "onset_of_direct_absorption_at_1_per_μm_eV": 1.45, "onset_above_band_gap_eV": 0.53, "onset_of_direct_absorption_at_10_per_μm_eV": 2.38, "direct_absorption_at_589_nm_per_μm": 7.2, "efficiency_of_an_ideal_solar_cell_0.5_μm_thick_by_direct_absorption_percent": 19.0}, "ground_state": {"method": "r²SCAN+rVV10", "program": "dft", "energy_above_hull_meV_per_atom": 19, "magnetic_order": "none"}, "notes_on_the_results": {"notes": ["Every transition is moved up by 0.62 eV, which makes the least direct gap 0.92 eV, as in HSE06. That is also its band gap.", "The transition across r²SCAN+rVV10's least direct gap, at Γ, is forbidden or nearly so: its Kane energy 2|p|²/m is under 0.01 eV. No transition at that point up to 3.0 eV higher has a mean Kane energy of 1 eV.", "Direct absorption that is under 1 per μm, but can still matter in a thick piece, begins at the least direct gap of 0.92 eV.", "The polarisations' onsets lie close together: their spread, from where one reaches 1 per μm to where all do, is 0.07 eV.", "Up to 8 eV, the mean ε₂, smoothed by 0.1 eV, has peaks of 1.8 at 2.5 eV, 4.0 at 5.5 eV and 4.2 at 6.1 eV.", "Light of 589 nm lies above the direct gap, so the index there is the real part of a complex one, which we haven't tested and which can change fast with the wavelength. The mean index doesn't rise from 656 nm to 486, where it is 2.20 and 1.97, so it has no Abbe number.", "Sunlight (AM1.5G) offers 52.0 mA/cm² above the band gap of 0.92 eV, of which a film 500 nm thick on a mirror, with no reflection at its front, absorbs 33.2. With only the radiative loss of a perfect absorber with that gap, a film's efficiency would be 19.0%. That is as uncertain as the absorption near the edge.", "The shift exceeds the gap that it corrects, so the strength of the absorption near the edge is uncertain. If p, d or f levels of I form a band edge, spin–orbit coupling mixes them, which can brighten a weak or forbidden transition, though not one that parity forbids.", "Spin–orbit coupling, which is left out, narrows the least direct gap by 0.17 eV, and may move the onsets by as much. The absorption at 589 nm could then be much stronger.", "The remaining notes are on the crystal's structure and ground state.", "In r²SCAN+rVV10, a gap as narrow as this crystal's is often half the real one, or less."]}, "run_times": {"this_property": ["HSE06 single point with band energies (9 atoms, 75 k-points, bands at 3 k-points): 20 s on 16 vCPUs (Intel Xeon).", "r²SCAN+rVV10 single point with independent-particle optics (9 atoms, 5×5×5 k-mesh, 103 bands, k·p interpolation between the k-points): 72 s on 4 vCPUs (Intel Xeon).", "r²SCAN+rVV10 single point with independent-particle optics (9 atoms, 5×5×5 k-mesh, 1 k-point for the optics, 13 empty bands): 32 s on 4 vCPUs (Intel Xeon).", "Together these used 12 vCPU-minutes."]}}